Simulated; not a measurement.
{"formula": "La2Rh4SnP3", "space_group": "P-4m2", "property": "relaxed structure and formation energy", "method": {"name": "r²SCAN", "program": "dft", "known_error": "On compounds other than oxides and halides in our tests, it missed measured formation enthalpies by 0.06 eV per atom and volumes by 1.6% on average. Its competing phases and elements may have used any of our builds. Put on one zero, their energies agreed within 0.13 meV per atom in nine of ten, but about one magnetic run in fifty ended in another state."}, "notes": ["A learned potential took the relaxation's first steps, and DFT finished it. No distortion of lower symmetry was looked for, except any that an order of spins or orbitals brings, so the crystal may be unstable against one.", "The values with spin–orbit coupling rest on a further run, with no atom moved. All the others leave it out.", "The hull is built from a list of measured and predicted phases of these elements, in the same method. Most of those were relaxed by a learned potential and then loosely by DFT, which in a few left the potential's cell as it was.", "In our tests the cohesive energies of 22 transition metals missed by 0.4 eV per atom on average, and a compound carries its elements' errors in proportion.", "The states at the Fermi level are averaged over about 0.1 eV.", "A label such as Rh1 counts that element's sites, in the structure's order.", "Our list of phases has no other structure of this formula, so none was compared.", "r²SCAN puts grey tin, the reference for Sn, about 0.1 eV per atom too far below white tin, the metal (against the real difference in Mehl et al., arXiv:2010.07168). So a metal's formation energy can be about 0.1 eV too high for each Sn atom, as our fit to measured intermetallics also finds, with a wide scatter. That changes its energy above the hull only where elemental Sn is a competing phase."], "values": {"formation_energy_eV_per_atom": -1.049, "energy_above_hull_meV_per_atom": 113, "cohesive_energy_eV_per_atom": 5.35, "band_gap_eV": 0.0, "states_at_fermi_level_per_eV_per_atom": 0.69, "unenhanced_sommerfeld_coefficient_mJ_per_K2_per_mol_of_atoms": 1.63, "density_g_per_cm3": 8.31, "volume_Å3_per_atom": 18.01, "magnetic_order": "none", "formation_energy_with_spin_orbit_eV_per_atom": -1.048, "band_gap_with_spin_orbit_eV": 0.0, "states_at_fermi_level_with_spin_orbit_per_eV_per_atom": 0.68, "dimensions_of_bonding": 3, "is_polar": false, "nearest_neighbours_Å": {"Rh–P": 2.33, "Rh–Sn": 2.59, "La–Rh": 3.16}, "neighbours": {"La": "8 Rh (4 at 3.16 and 4 at 3.26 Å), 6 P (4 at 3.17 and 2 at 3.41 Å) and 2 Sn at 3.41 Å [LaP₆ trigonal prism; 1 more P at 3.84 Å]", "Rh1 and Rh2": "4 P at 2.47 Å, 4 Rh at 2.94 Å and 4 La at 3.26 Å [RhP₄ tetrahedron, angles 107 to 115°]", "Rh3": "3 P (1 at 2.33 and 2 at 2.59 Å), 2 Sn at 2.59 Å and 4 La at 3.16 Å", "Sn": "4 Rh at 2.59 Å, 4 P at 2.94 Å and 4 La at 3.41 Å", "P1": "4 Rh at 2.59 Å, 4 Sn at 2.94 Å and 4 La at 3.41 Å [distorted PRh₄Sn₄La₄ cuboctahedron]", "P2": "5 Rh (1 at 2.33 and 4 at 2.47 Å) and 4 La at 3.17 Å"}, "lowest_mixture_of_other_formulas": [{"formula": "La7Rh17P12", "space_group": "C2/m", "share_of_atoms": 0.661, "formation_energy_eV_per_atom": -1.214, "structure_is_by_analogy": true}, {"formula": "Rh5Sn7", "space_group": "I4mm", "share_of_atoms": 0.171, "formation_energy_eV_per_atom": -0.453, "structure_is_by_analogy": true}, {"formula": "LaP", "space_group": "Fm-3m", "share_of_atoms": 0.143, "formation_energy_eV_per_atom": -1.823, "structure_is_from": "the Materials Project"}, {"formula": "Rh2P", "space_group": "Fm-3m", "share_of_atoms": 0.025, "formation_energy_eV_per_atom": -0.844, "structure_is_from": "the Materials Project"}], "energy_above_that_mixture_meV_per_atom": 113}, "structure": {"cell": {"a": 4.158, "c": 10.419}, "sites": [["La", "2g", 0, 0.5, 0.2407], ["Rh", "1a", 0, 0, 0], ["Rh", "1b", 0.5, 0.5, 0], ["Rh", "2g", 0, 0.5, 0.6488], ["Sn", "1c", 0.5, 0.5, 0.5], ["P", "1d", 0, 0, 0.5], ["P", "2g", 0, 0.5, 0.8724]], "relaxed_in": "r²SCAN", "before_relaxation": {"source": "a calculated one from the Alexandria database", "space_group": "P-4m2", "cell": {"a": 4.139, "c": 10.645}, "sites": [["La", "2g", 0, 0.5, 0.2398], ["Rh", "1a", 0, 0, 0], ["Rh", "1b", 0.5, 0.5, 0], ["Rh", "2g", 0, 0.5, 0.6538], ["Sn", "1c", 0.5, 0.5, 0.5], ["P", "1d", 0, 0, 0.5], ["P", "2g", 0, 0.5, 0.8733]]}}, "notes_on_the_results": {"notes": ["Through its 6 P, La shares faces with 2 La, edges with 2 La, 9 Rh and 2 Sn, and corners with 8 La (La–P–La 129 to 136°), 10 Rh and 4 Sn. Through their 4 P, Rh1 and Rh2 each share edges with 4 La and 4 Rh, and corners with 8 La and 8 Rh (Rh–P–Rh 115 to 123°). Through its 3 P, Rh3 shares edges with 5 La and 2 Sn, and corners with 2 La, 10 Rh (Rh–P–Rh 107 to 123°) and 4 Sn. Through its 4 P, Sn shares edges with 4 La, 4 Rh and 4 Sn, and corners with 8 La, 8 Rh and 4 Sn (Sn–P–Sn 180°).", "The formation energy is relative to double hcp La, fcc Rh, grey Sn and black P (measured enthalpies usually start from red P or else from white P, which lies higher).", "No lower state came from starting with parallel or opposed spins."]}, "run_times": {"relaxation_and_ground_state": ["The learned potential PET-MAD, first guess at the structure, which DFT may not use (10 atoms): 12 s on 4 vCPUs (AMD EPYC).", "r²SCAN single point, 9 runs (10 atoms): from 10 s (196 k-points, light settings) to 23 s (196 k-points, spin-polarised, light settings) on 4 vCPUs (Intel Xeon), summing to 2.8 min.", "r²SCAN single point, 3 runs (20 atoms, spin-polarised, light settings): from 14 s (98 k-points) to 50 s (128 k-points) on 16 vCPUs, summing to 80 s.", "r²SCAN relaxation (10 atoms, 256 k-points, 5 steps): 9 s on 16 vCPUs (AMD EPYC).", "r²SCAN single point with band energies (10 atoms, 256 k-points, bands at 126 k-points): 9 s on 16 vCPUs (AMD EPYC).", "r²SCAN single point with density of states (10 atoms, 147 k-points, 1,176-point k-mesh for the density of states): 20 s on 4 vCPUs (Intel Xeon).", "r²SCAN+SOC single point with density of states (10 atoms, 147 k-points, 1,176-point k-mesh for the density of states): 57 s on 16 vCPUs (Intel Xeon).", "Together these used 55 vCPU-minutes."]}}